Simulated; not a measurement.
{"formula": "LaCrF7", "space_group": "P2_1/c", "property": "band gap", "method": {"name": "HSE06, without phonons or spin–orbit coupling", "program": "dft", "known_error": "In our tests on 44 magnetic insulators of 3d metals, HSE06 missed the measured gap, mostly an edge of absorption, by 0.7 eV on average, and was usually too wide."}, "notes": ["Excitations within a partly filled d shell can absorb light far below this gap.", "The remaining notes are on the crystal's structure and ground state.", "r²SCAN+U can choose the wrong magnetic order, or give one to a crystal that really has none."], "caution": "The crystal's structure or ground state is in some doubt; see the notes after the results.", "structure": {"cell": {"a": 9.136, "b": 5.559, "c": 12.091, "beta": 118.16}, "sites": [["La", "4e", 0.1922, 0.2323, 0.2636], ["Cr", "4e", 0.2761, 0.7445, 0.0423], ["F", "4e", 0.034, 0.6165, 0.7227], ["F", "4e", 0.0527, 0.7363, 0.9545], ["F", "4e", 0.2638, 0.5627, 0.1627], ["F", "4e", 0.2683, 0.0208, 0.1263], ["F", "4e", 0.2882, 0.574, 0.4234], ["F", "4e", 0.2879, 0.0345, 0.4608], ["F", "4e", 0.4998, 0.7438, 0.1338]], "relaxed_in": "r²SCAN+U (U = 1 eV on Cr)", "starting_structure": "a guess, made by putting other elements into another crystal's structure, and relaxing or resizing it with learned potentials"}, "values": {"band_gap_eV": 3.16, "gap_type": "direct", "valence_top_at": "Γ", "conduction_bottom_at": "Γ", "least_direct_gap_eV": 3.16, "sizes_of_the_largest_moments_within_atomic_spheres_μB": {"Cr": 1.63}}, "ground_state": {"method": "r²SCAN+U", "program": "dft", "energy_above_hull_meV_per_atom": 0, "band_gap_eV": 1.17, "magnetic_order": "ferromagnetic", "kind_of_order_is_decided_in_this_method": false}, "notes_on_the_results": {"notes": ["Both edges belong to the majority spin.", "The remaining notes are on the crystal's structure and ground state.", "The magnetic order is undecided, since the lowest states are too close to rank with confidence.", "The gap depends on the order: in r²SCAN+U and on the same k-points, another state, with opposed spins and no net moment, has a gap that is 0.09 eV wider."]}, "run_times": {"this_property": ["HSE06 single point with band energies (36 atoms, 18 k-points, bands at 7 k-points, spin-polarised): 1.7 min on 32 vCPUs (AMD EPYC)."]}}